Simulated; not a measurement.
{"formula": "Cs2NaBrF6", "space_group": "I4/mmm", "property": "band gap", "method": {"name": "HSE06, without phonons or spin–orbit coupling, but for the values that name the coupling", "program": "dft"}, "notes": ["HSE06's band edges were sought on its k-mesh, at points where the ground state's bands lie at or near their edges, and where its own levels pointed to a narrower gap. So a place that symmetry doesn't fix is usually taken from those bands, and is only rough.", "Coordinates of k are in the reciprocal axes of the conventional cell."], "values": {"band_gap_eV": 4.69, "gap_type": "indirect", "valence_top_at": "near k = (0.14, 0.14, 1)", "conduction_bottom_at": "near k = (0.4, 0, 0)", "least_direct_gap_eV": 4.77, "least_direct_gap_at": "near k = (0.31, 0, 0)", "band_gap_with_spin_orbit_eV": 4.6}, "structure": {"cell": {"a": 5.971, "c": 10.816}, "sites": [["Cs", "4d", 0, 0.5, 0.25], ["Na", "2a", 0, 0, 0], ["Br", "2b", 0, 0, 0.5], ["F", "4e", 0, 0, 0.2019], ["F", "8h", 0.2739, 0.2739, 0]], "relaxed_in": "r²SCAN", "starting_structure": "a calculated one from the Alexandria database"}, "ground_state": {"method": "r²SCAN", "program": "dft", "energy_above_hull_meV_per_atom": 33, "band_gap_eV": 3.27, "magnetic_order": "none"}, "notes_on_the_results": {"notes": ["The gap with spin–orbit coupling is HSE06's, less the 0.09 eV that the coupling takes from the gap in r²SCAN on this structure."], "on_the_method": {"known_error": "In our tests on ten ionic halides to which it gave 4 to 6 eV, HSE06 was 1.1 to 2.6 eV narrower than the measured band gap."}}, "run_times": {"this_property": ["HSE06 single point with band energies (10 atoms, 32 k-points, bands at 5 k-points): 11 s on 16 vCPUs (Intel Xeon).", "r²SCAN+SOC single point with band energies (10 atoms, 75 k-points, with a search for the band edges over many further k-points): 12 s on 16 vCPUs (Intel Xeon).", "Together these used 6.1 vCPU-minutes.", "Of these, the runs added for a study of the band edges with spin–orbit coupling (methods run: r²SCAN+SOC) used 3.2 vCPU-minutes.", "A calculation may also rest on runs that weren't added for it."]}}